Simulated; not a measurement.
{"formula": "Zr6FeAu2", "space_group": "P-62m", "property": "a calculation that gave no result", "of": {"calculation": "the spins' linear response", "settings": {"transition": "Curie", "functional": "r2SCAN"}}, "method": {"name": "the spins' linear response, for the crystal as relaxed in r²SCAN", "program": "dft"}, "notes": ["The remaining notes are on the crystal's structure and ground state.", "r²SCAN puts the magnetic metals Cr, Fe and Co too low in energy beside many of their compounds, so one that has been made can seem unstable, most of all where that element is among its competing phases."], "caution": "The crystal's structure or ground state is in some doubt; see the notes after the results.", "structure": {"cell": {"a": 7.872, "c": 3.395}, "sites": [["Zr", "3f", 0.4008, 0, 0], ["Zr", "3g", 0.7591, 0, 0.5], ["Fe", "1a", 0, 0, 0], ["Au", "2d", "1/3", "2/3", 0.5]], "relaxed_in": "r²SCAN", "starting_structure": "a calculated one from the Alexandria database"}, "ground_state": {"method": "r²SCAN", "program": "dft", "energy_above_hull_meV_per_atom": 78, "magnetic_order": "ferrimagnetic", "kind_of_order_is_decided_in_this_method": false}, "notes_on_the_results": {"notes": ["The calculation in r²SCAN gave no ordering temperature. The response couldn't be completed, as happens where a moment dies on the finer mesh or the state is unstable, so there are no values.", "The remaining notes are on the crystal's structure and ground state.", "The magnetic order is undecided, since the lowest states are too close to rank with confidence. DFT often gives a metal weak moments that the real one lacks, so this one's may not be real."]}, "run_times": {"this_calculation": ["r²SCAN single point (9 atoms, 128 k-points, spin-polarised, light settings): 20 s on 4 vCPUs (AMD EPYC).", "r²SCAN single point with exchange couplings, stopped by an error (9 atoms, 735 k-points, spin-polarised): 1.8 min on 16 vCPUs (AMD EPYC).", "Together these used 30 vCPU-minutes."]}}